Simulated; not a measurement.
{"film": "amorphous InGaZnO₄ (cooled at 3 K/ps)", "defect": "one Cl in place of an O", "series": "Cl atoms in place of O in amorphous InGaZnO₄ (cooled at 3 K/ps), from site to site", "method": "Plane-wave PAW DFT in our DFT code, at the one k-point (¼, ¼, ¼) and at the film's own fixed lattice. r²SCAN found the structures, with the middle of a smooth cutoff at 330 eV in the searches and then at 540 eV. HSE06, DD-PBE0 and HISS are single points at those structures, at 510 eV. DD-PBE0 has 1/ε∞ = 0.275 of exact exchange, by the film's calculated ε∞, and HISS is a double range-separated hybrid. An even number of electrons was relaxed without spin, and then tested for a lower magnetic state in r²SCAN, but not in the hybrids. \"HSE06, relaxed\" is no single point, but has each structure converged again in HSE06. At each charge DFT relaxed starting structures about the site. Where a first round of those gave a form of the wanted sort, with an even number of electrons, a learned potential proposed more. The lowest form of that sort was taken, which needn't be the lowest in the cell. Where hops were searched, it then settled, step by step, into any lower minimum that it reaches with its charge kept, either over less than 0.2 eV or, if that minimum is no hop away, by a way no higher than its lowest hop. The film wasn't annealed about it. At +1 it's the ion Cl⁻ at the chosen O's site, or within 2.5 Å of it. At −1, r²SCAN searched for a form that traps two further electrons on metals, of which one lies within 4.2 Å of that site or of the ion. Where there is none, or the level (+1/−1) lies over the conduction edge, it's a shallow donor as far as this search shows, and any such trap is at most metastable. Its starts had the ion at or beside its site, so that form and level are for an ion that has had no time to diffuse away. Parting into a neutral vacancy and a distant ion is often lower, and is estimated apart, where both were calculated. That adds the vacancy's formation energy to that of the added ion that is its cell's lowest in r²SCAN, with no interaction or barrier. Charge 0 wasn't searched, since all three traps of one electron that we tested gave it to the band in a larger cell. A formation energy has the Fermi level at the same method's conduction edge, counts Cl from ½Cl₂ and O from ½O₂ at rest, and has Kumagai and Oba's correction for a charge's images. A level (q/q′) is the Fermi level at which those charges' lowest forms tie. Unless they say otherwise, levels are counted from the same method's conduction edge in the perfect cell, with its atoms at rest, so a positive one is in the band. The valence edge is that cell's highest filled level, and a level under it means that the holes would rather be in the band. Two charges' forms may lie at different places, and what is calculated from both then includes the energy of that move. The edges are from a 2×2×2 mesh through Γ. Electrons that spread over more than a quarter of the atoms are the band's, and give no value. Atoms' charges and spins, lengths and harmonic wavenumbers are r²SCAN's, the last with all but the defect's own atoms held. A free energy adds the ideal gases, those atoms' modes and an O₂'s spin states, less the chosen O's three modes for each O of the film that those atoms include or replace, and no other change in the film's vibrations or edges. To see whether the glass itself had relaxed, each of r²SCAN's forms was undone and relaxed, which can miss a gain. A form one hop away wasn't, and may include one. It's the end of a hop that was recorded, and others may end lower. In, Ga and Zn count as bonded to O, F or N within 2.65, 2.35 and 2.5 Å, and to Cl within 0.35 more. Two anions are bonded within 2.1 Å, or 2.3 with Cl. A metal's count of O leaves out an added O₂. Its bond to O is broken or made if it passes that length by 0.15 Å on both sides. Coordinates are in Å from the middle of the defect's anions, or from the O that has most of a lone hole, as are a form's distances to the chosen site and to other forms. The film's change leaves out any atom that is added or taken out, with its bonds.", "film's_making": "The film is modelled by 8 cubic, periodic and stoichiometric cells of 168 atoms, with no surface and no hydrogen of their own. A learned potential cooled each from a melt, at 3 K/ps from 1,900 to 700 K, at no pressure. r²SCAN relaxed the cells to zero pressure, though a cube keeps a shear stress of about 1 GPa, and aged them: it put a vacancy (neutral, and +2) or a proton at each O, or a hydride beside each metal atom, relaxed, undid that and relaxed again, and kept any form that was over 0.04 eV lower with no O–O or metal–metal bond. A wider search can still find lower ones. A sputtered or ALD film isn't made so, and its structure may differ.", "known_errors": "At 30 sites of ten such defects in three compositions, r²SCAN's search was repeated with up to twice the starts and other random shakes. Of their 55 forms, 51 kept their energy within 0.05 eV. The other four differed by 0.3 to 0.5 eV (20 to 35% of r²SCAN's mean gap), two each way, so a search can miss a lower form. The two that fell were among the five traps beside F or Cl, so the level (+1/−1) may well be too high, there by 0.15 eV. In cells four times as large, relaxed again in r²SCAN at the lower cutoff and with no new search, 55 formation energies moved by 0.13 eV, and 39 levels by 0.12 (root mean squares; both about 9% of that gap). Those of charged added O, of two holes and of two trapped electrons moved by up to 0.5. At the same structures, 16 r²SCAN levels differed in VASP by 0.04 eV, and 47 formation energies by 0.08 (root mean squares; 3 and 6% of that gap). At 15 sites this defect's formation energy at +1 was higher there, by 0.13 eV (9%) on average, for a reason that we haven't traced. From each method's conduction edge, 27 two-electron levels of added O, and of N, F or Cl in an O's place, lay on average 0.60 eV higher in r²SCAN than in the RPA with G₀W₀'s edge, and 0.42 higher in HSE06 (20 and 14% of G₀W₀'s gap). DD-PBE0's and HISS's differed from the RPA's by 2 and 4% of it (root mean squares).", "lab_check": "No energy or level of this defect in an amorphous film was compared with a measurement, so those and their trends with composition are unchecked. In crystals, the enthalpies of making ZnCl₂, GaCl₃ and InCl₃ from their metals' oxides and Cl₂, with O₂ given off, were compared with measured ones, at 298 K and with r²SCAN's harmonic modes. HSE06's were 0.06 eV off for each Cl (a root mean square; 25% of these small enthalpies), within our bar of 0.2 eV, r²SCAN's 28%, DD-PBE0's 24% and HISS's 9%. HSE06's changes between metals were off by 12% of the measured changes, within our bar of 50%. None has dispersion, which would lower these open crystals, so errors may cancel there. HSE06's gap of amorphous InGaZnO₄ is 21% under measured ones, and DD-PBE0's and HISS's are 8 to 9% over.", "cell": {"atoms": "In24 Ga24 Zn24 O96", "side_Å": 12.8, "film's_density_g/cm³": 5.88}, "site": "cell 8, site 93 (In2GaZn), an O that was chosen at random, apart from its cell's others", "that_O_in_the_perfect_film": {"its_metals_(and_how_many_O_each_has)": "Ga at 1.85 Å (4 O), Zn at 1.96 Å (4 O), In at 2.16 Å (5 O), In at 2.38 Å (6 O)", "Bader_charge_e": -1.3, "electron's_potential_energy_over_the_mean_at_O_eV": -0.63, "atoms_within_3.5_Å_of_it_xyz": "O 0.00 0.00 0.00; Ga 1.29 -0.64 1.16; Zn -0.11 1.96 0.12; In -1.94 -0.60 0.74; In -0.04 -1.10 -2.11; O -1.83 -1.55 -1.12; O 2.03 -0.40 -2.14; O 2.28 -1.97 0.40; O -1.66 0.92 2.39; O 2.76 0.54 1.22; O 0.77 -1.14 2.80; O 0.89 2.53 1.69; O 1.50 2.71 -0.82; O -0.17 1.41 -2.89; Zn 1.73 1.48 -2.33; O -1.61 2.79 -0.64"}, "cell's_gap_eV": {"r²SCAN": 1.43, "HSE06": 2.55, "DD-PBE0": 3.5, "HISS": 3.5, "HSE06, relaxed": 2.6}, "calculated_static_permittivity_in_the_correction": 12.8, "charges": [{"charge": "+1", "starting_structures": "25", "it_is": "a chloride ion", "its_anions": [{"atom": "Cl", "its_metals_(and_how_many_O_each_has)": "Zn at 2.31 Å (3 O), In at 2.51 Å (4 O), Ga at 2.62 Å (4 O), In at 2.69 Å (4 O)", "Bader_charge_e": -0.63}], "from_the_chosen_site_Å": 0.29, "film's_change": {"furthest_move": "Ga by 1.07 Å", "move_over_0.5_Å": "1 Ga and 2 O", "bonds_made": "1 In–O and 1 Ga–O"}, "atoms_within_3.5_Å_xyz": "Cl 0.00 0.00 0.00; Zn -0.40 2.28 -0.01; In -2.35 -0.62 0.61; Ga 1.67 -0.95 1.77; In -0.29 -1.19 -2.40; O -2.06 -1.47 -1.28; O 2.09 -1.96 0.31; O 2.58 0.62 1.21; O 1.76 -0.40 -2.38; O -1.86 0.94 2.24; O 0.66 2.65 1.53; O 1.25 2.77 -1.00; Zn 1.45 1.50 -2.49; O 0.46 -1.51 2.91; Ga 2.44 2.35 0.48; O -0.43 1.45 -3.09", "its_own_atoms'_wavenumbers_cm⁻¹": [279, 255, 194], "formation_energy_eV": {"r²SCAN": 2.78, "HSE06": 3.04, "DD-PBE0": 3.41, "HISS": 3.46, "HSE06, relaxed": 3.08}, "of_which_the_images'_correction_in_r²SCAN_eV": 0.12, "to_add_for_a_free_energy_eV": {"against": "1 bar of Cl₂ and 0.2 bar of O₂"}}, {"charge": "−1", "starting_structures": "49, of which 35 shared their charge with a band, or had no bond to hold it", "it_is": "a chloride ion, with two electrons trapped near it", "its_anions": [{"atom": "Cl", "its_metals_(and_how_many_O_each_has)": "Ga at 2.50 Å (2 O), In at 2.52 Å (4 O), Zn at 2.53 Å (4 O), In at 2.73 Å (5 O)", "Bader_charge_e": -0.63}], "trapped_electrons": {"of_the_highest_filled_level": "Ga with 2 O has 24% (and gains 0.84 e), In with 5 O has 12% (and gains 0.36 e)", "closest_of_those_metals": "Ga–In at 2.68 Å, against 3.45 in the perfect film"}, "from_the_chosen_site_Å": 0.35, "film's_change": {"furthest_move": "O by 2.44 Å", "move_over_0.5_Å": "4 O, 2 Ga and 1 Zn", "bonds_broken": "1 In–O, 2 Ga–O and 1 Zn–O", "bonds_made": "3 In–O, 2 Ga–O and 1 Zn–O"}, "atoms_within_3.5_Å_xyz": "Cl 0.00 0.00 0.00; Ga 0.67 -1.44 1.93; In -2.38 -0.55 0.63; Zn -0.42 2.50 -0.07; In -0.51 -1.19 -2.41; O 2.56 0.75 1.19; O 1.62 -0.57 -2.37; O -2.24 -1.44 -1.27; O 1.27 2.54 -1.06; O -0.21 -2.93 1.10; O -2.03 0.99 2.24; Zn 1.42 1.31 -2.53; O 0.55 2.84 1.50; O 2.35 -1.88 1.40; O -0.55 1.31 -3.01; Ga 2.42 2.41 0.50", "its_own_atoms'_wavenumbers_cm⁻¹": [267, 207, 191], "trapped_electrons'_Kohn–Sham_level_from_the_conduction_edge_eV": {"r²SCAN": -0.92, "HSE06": -1.62, "DD-PBE0": -2.49, "HISS": -2.27, "HSE06, relaxed": -1.67}, "formation_energy_eV": {"r²SCAN": 4.6, "HSE06": 4.53, "DD-PBE0": 4.12, "HISS": 4.31, "HSE06, relaxed": 4.49}, "of_which_the_images'_correction_in_r²SCAN_eV": 0.11, "to_add_for_a_free_energy_eV": {"against": "1 bar of Cl₂ and 0.2 bar of O₂"}}], "between_the_charges'_forms_in_r²SCAN_Å": {"+1 and −1": 0.1}, "levels_from_the_conduction_edge_eV": {"(+1/−1)": {"r²SCAN": 0.91, "HSE06": 0.75, "DD-PBE0": 0.35, "HISS": 0.43, "HSE06, relaxed": 0.7}}, "stablest_of_these_charges_at_the_conduction_edge,_before_any_hop": {"r²SCAN": "+1", "HSE06": "+1", "DD-PBE0": "+1", "HISS": "+1", "HSE06, relaxed": "+1"}, "those_methods_agree_on_it": true, "formation_energy_of_this_site's_bare_vacancy,_before_any_settling_elsewhere,_by_charge_eV": {"+2": {"r²SCAN": 5.08, "HSE06": 5.26, "DD-PBE0": 6.09, "HISS": 6.3, "HSE06, relaxed": 5.33}, "0": {"r²SCAN": 3.83, "HSE06": 3.62, "DD-PBE0": 3.68, "HISS": 4.05, "HSE06, relaxed": 3.62}}, "energy_of_filling_it_from_½Cl₂,_with_electrons_at_the_conduction_edge_eV": {"from charge 0 to +1": {"r²SCAN": -1.04, "HSE06": -0.58, "DD-PBE0": -0.27, "HISS": -0.59, "HSE06, relaxed": -0.54}, "from charge +2 to +1": {"r²SCAN": -2.3, "HSE06": -2.22, "DD-PBE0": -2.68, "HISS": -2.85, "HSE06, relaxed": -2.25}}, "if_it_parts_into_that_vacancy_and_a_distant_ion": {"added_ions_compared_in_this_cell": 1, "formation_energy_of_the_lowest_at_−1_eV": {"r²SCAN": -0.26, "HSE06": 0.04, "DD-PBE0": -0.39, "HISS": -0.4, "HSE06, relaxed": 0.01}, "its_sum_with_the_neutral_vacancy's_eV": {"r²SCAN": 3.56, "HSE06": 3.66, "DD-PBE0": 3.29, "HISS": 3.65, "HSE06, relaxed": 3.63}, "that_sum_over_the_searched_form_at_−1_eV": {"r²SCAN": -1.03, "HSE06": -0.87, "DD-PBE0": -0.83, "HISS": -0.66, "HSE06, relaxed": -0.85}, "level_(+1/−1)_with_that_sum,_from_the_conduction_edge_eV": {"r²SCAN": 0.39, "HSE06": 0.31, "DD-PBE0": -0.06, "HISS": 0.1, "HSE06, relaxed": 0.28}}, "notes": ["In r²SCAN, HSE06, DD-PBE0, HISS and relaxed HSE06 it's a shallow donor here, unless the ion can leave its site behind, and this form at −1 is at most metastable."], "note_on_the_runs": "A run of rough relaxations has up to four, with the time of all and the steps of the longest.", "run_times": ["rough r²SCAN relaxations of a search, in our DFT code, 30 runs (168 atoms): 91 to 1,604 s each on 4 vCPUs (AMD EPYC, Intel Xeon).", "relaxations with a learned potential, and not DFT (168 atoms): 7 s on one shared H100.", "r²SCAN relaxation and single point, in our DFT code, 5 runs (168 atoms): 187 to 586 s each on 8 vCPUs (AMD EPYC, Intel Xeon).", "single points in HSE06, DD-PBE0, HISS, with the search for lower states, in our DFT code, 2 runs (168 atoms): 44 to 64 s each on one H100.", "HSE06 relaxation and single point, in our DFT code, 2 runs (168 atoms): 23 to 25 s each on one H100.", "r²SCAN force constants by finite differences, in our DFT code, 3 runs (168 atoms): 256 to 347 s each on 8 vCPUs (AMD EPYC).", "the molecule Cl₂ in each method, with its modes, in our DFT code (2 atoms): 314 s on 8 vCPUs (Intel Xeon).", "the molecule O₂ in each method, in our DFT code (2 atoms): 256 s on 8 vCPUs (AMD EPYC).", "rough r²SCAN relaxations of a search, in our DFT code (168 atoms): 69 s on 8 vCPUs (AMD EPYC).", "single points in HSE06, DD-PBE0, HISS, with the search for lower states, in our DFT code (168 atoms): 41 s on one H200.", "HSE06 relaxation and single point, in our DFT code (168 atoms): 24 s on one H200.", "single points in r²SCAN, HSE06, DD-PBE0, HISS, with the search for lower states, in our DFT code (168 atoms): 112 s on one H200.", "single points in HSE06, with the search for lower states, in our DFT code (168 atoms): 37 s on one H200."]}